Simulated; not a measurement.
{"film": "amorphous InGaZnO₄ of low density (4.75 g/cm³)", "defect": "one added Cl", "series": "Added Cl atoms in amorphous InGaZnO₄ of low density (4.75 g/cm³), from site to site", "method": "Plane-wave PAW DFT in our DFT code, at the one k-point (¼, ¼, ¼) and at the film's own fixed lattice. r²SCAN found the structures, with the middle of a smooth cutoff at 330 eV in the searches and then at 540 eV. HSE06, DD-PBE0 and HISS are single points at those structures, at 510 eV. DD-PBE0 has 1/ε∞ = 0.337 of exact exchange, by the film's calculated ε∞, and HISS is a double range-separated hybrid. An even number of electrons was relaxed without spin, and then tested for a lower magnetic state in r²SCAN, but not in the hybrids. \"HSE06, relaxed\" is no single point, but has each structure converged again in HSE06. At each charge DFT relaxed starting structures about the site. Where a first round of those gave a form of the wanted sort, with an even number of electrons, a learned potential proposed more. The lowest form of that sort was taken, which needn't be the lowest in the cell. Where hops were searched, it then settled, step by step, into any lower minimum that it reaches with its charge kept, either over less than 0.2 eV or, if that minimum is no hop away, by a way no higher than its lowest hop. The film wasn't annealed about it. Only the ion Cl⁻ was searched, between the film's atoms or in the place of an O that it pushes out. The first starts lay within about 3.5 Å of the chosen O, and were followed wherever they relaxed to. A formation energy has the Fermi level at the same method's conduction edge, counts Cl from ½Cl₂ at rest, and has Kumagai and Oba's correction for a charge's images. The edges are from a 2×2×2 mesh through Γ. Electrons that spread over more than a quarter of the atoms are the band's, and give no value. Atoms' charges and spins, lengths and harmonic wavenumbers are r²SCAN's, the last with all but the defect's own atoms held. A free energy adds the ideal gases, those atoms' modes and an O₂'s spin states, less the chosen O's three modes for each O of the film that those atoms include or replace, and no other change in the film's vibrations or edges. To see whether the glass itself had relaxed, each of r²SCAN's forms was undone and relaxed, which can miss a gain. A form one hop away wasn't, and may include one. It's the end of a hop that was recorded, and others may end lower. In, Ga and Zn count as bonded to O, F or N within 2.65, 2.35 and 2.5 Å, and to Cl within 0.35 more. Two anions are bonded within 2.1 Å, or 2.3 with Cl. A metal's count of O leaves out an added O₂. Its bond to O is broken or made if it passes that length by 0.15 Å on both sides. Coordinates are in Å from the middle of the defect's anions, or from the O that has most of a lone hole, as are a form's distances to the chosen site and to other forms. The film's change leaves out any atom that is added or taken out, with its bonds.", "film's_making": "The film is modelled by 8 cubic, periodic and stoichiometric cells of 168 atoms, with no surface and no hydrogen of their own. A learned potential cooled each from a melt, at 10 K/ps from 1,900 to 700 K, in a swollen box that it then released, which left it less dense, with wider voids. r²SCAN relaxed the cells to zero pressure, though a cube keeps a shear stress of about 1 GPa, and aged them: it put a vacancy (neutral, and +2) or a proton at each O, or a hydride beside each metal atom, relaxed, undid that and relaxed again, and kept any form that was over 0.04 eV lower with no O–O or metal–metal bond. A wider search can still find lower ones. A sputtered or ALD film isn't made so, and its structure may differ.", "known_errors": "At 30 sites of ten such defects in three compositions, r²SCAN's search was repeated with up to twice the starts and other random shakes. Of their 55 forms, 51 kept their energy within 0.05 eV. The other four differed by 0.3 to 0.5 eV (20 to 35% of r²SCAN's mean gap), two each way, so a search can miss a lower form. In cells four times as large, relaxed again in r²SCAN at the lower cutoff and with no new search, 55 formation energies moved by 0.13 eV, and 39 levels by 0.12 (root mean squares; both about 9% of that gap). Those of charged added O, of two holes and of two trapped electrons moved by up to 0.5. At the same structures, 16 r²SCAN levels differed in VASP by 0.04 eV, and 47 formation energies by 0.08 (root mean squares; 3 and 6% of that gap).", "lab_check": "No energy or level of this defect in an amorphous film was compared with a measurement, so those and their trends with composition are unchecked. In crystals, the enthalpies of making ZnCl₂, GaCl₃ and InCl₃ from their metals' oxides and Cl₂, with O₂ given off, were compared with measured ones, at 298 K and with r²SCAN's harmonic modes. HSE06's were 0.06 eV off for each Cl (a root mean square; 25% of these small enthalpies), within our bar of 0.2 eV, r²SCAN's 28%, DD-PBE0's 24% and HISS's 9%. HSE06's changes between metals were off by 12% of the measured changes, within our bar of 50%. None has dispersion, which would lower these open crystals, so errors may cancel there. HSE06's gap of amorphous InGaZnO₄ is 21% under measured ones, and DD-PBE0's and HISS's are 8 to 9% over.", "cell": {"atoms": "In24 Ga24 Zn24 O96", "side_Å": 13.77, "film's_density_g/cm³": 4.75}, "site": "cell 5, site 150, an O that was chosen at random, apart from its cell's others", "cell's_gap_eV": {"r²SCAN": 1.6, "HSE06": 2.72, "DD-PBE0": 4.27, "HISS": 3.61, "HSE06, relaxed": 2.77}, "calculated_static_permittivity_in_the_correction": 8.0, "charges": [{"charge": "−1", "starting_structures": "54", "it_is": "a chloride ion", "its_anions": [{"atom": "Cl", "its_metals_(and_how_many_O_each_has)": "Zn at 2.28 Å (3 O), In at 2.83 Å (5 O), In at 2.98 Å (5 O)", "Bader_charge_e": -0.66}], "from_the_chosen_site_Å": 6.5, "film's_change": {"furthest_move": "In by 0.58 Å", "move_over_0.5_Å": "1 In and 1 Zn", "bonds_broken": "1 In–O", "bonds_made": "1 In–O"}, "atoms_within_3.5_Å_xyz": "Cl 0.00 0.00 0.00; Zn -0.86 -1.64 -1.34; In -1.26 1.59 -1.98; In -2.85 -0.39 0.79; O -2.19 -2.19 -0.08; O -1.68 2.69 -0.22; O -1.54 -0.30 -2.81; O -1.97 -0.53 2.67; O 0.62 2.21 -2.51; O -3.26 0.69 -1.03", "its_own_atoms'_wavenumbers_cm⁻¹": [249, 143, 106], "formation_energy_eV": {"r²SCAN": -1.9, "HSE06": -1.91, "DD-PBE0": -2.59, "HISS": -2.34, "HSE06, relaxed": -1.95}, "of_which_the_images'_correction_in_r²SCAN_eV": 0.14, "to_add_for_a_free_energy_eV": {"against": "1 bar of Cl₂", "100 °C": 0.32}}], "note_on_the_runs": "A run of rough relaxations has up to four, with the time of all and the steps of the longest.", "run_times": ["rough r²SCAN relaxations of a search, in our DFT code, 16 runs (168 to 169 atoms): 89 to 2,008 s each on 4 vCPUs (AMD EPYC, Intel Xeon).", "relaxations with a learned potential, and not DFT (169 atoms): 5 s on one shared H100.", "r²SCAN relaxation and single point, in our DFT code, 2 runs (168 to 169 atoms): 195 to 319 s each on 8 vCPUs (AMD EPYC).", "single points in HSE06, DD-PBE0, HISS, with the search for lower states, in our DFT code (169 atoms): 49 s on one H100.", "HSE06 relaxation and single point, in our DFT code (169 atoms): 29 s on one H100.", "r²SCAN force constants by finite differences, in our DFT code, 2 runs (168 to 169 atoms): 255 to 1,012 s each on 8 vCPUs (AMD EPYC, Intel Xeon).", "the molecule Cl₂ in each method, with its modes, in our DFT code (2 atoms): 190 s on 8 vCPUs (Intel Xeon).", "rough r²SCAN relaxations of a search, in our DFT code (168 atoms): 52 s on 8 vCPUs (AMD EPYC).", "single points in HSE06, DD-PBE0, HISS, with the search for lower states, in our DFT code (168 atoms): 49 s on one H200.", "HSE06 relaxation and single point, in our DFT code (168 atoms): 31 s on one H200.", "single points in r²SCAN, HSE06, DD-PBE0, HISS, with the search for lower states, in our DFT code (168 atoms): 198 s on one H200.", "single points in HSE06, with the search for lower states, in our DFT code (168 atoms): 40 s on one H200."]}